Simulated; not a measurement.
{"formula": "LiAgZnF4", "space_group": "Imma", "property": "orbital make-up of the electronic states", "method": {"name": "r²SCAN, with Löwdin's projections of the states", "program": "our DFT code", "known_error": "In our tests on 61 crystals, our DFT code and VASP agreed within 0.05 eV on a centre and 1 point on a share nine times in ten, but another choice of orbitals often changes a share by 10 to 60% of itself, and typically moves a centre by 0.1 eV, or by 0.3 for an early metal's d and 0.7 for a metal's p."}, "notes": ["Our DFT code projects the states on free atoms' orbitals, made orthogonal by Löwdin's method, and our own script averages over energy, so counts and shares are approximate.", "A shell's centre is the mean energy of the middle 80% of its filled states, over all its element's atoms, and its marks are the means around their 10% and 90% points. Its count includes its share of the bonds, so a formally empty shell has one too.", "What a shell has below the lowest energy that is counted, as in the 2s bands of N, O and F, is left out, so its count can be short.", "In our tests against measurement (in arXiv:1505.05245 and arXiv:2007.11150), r²SCAN put the d states of Zn and Cd 1.6 to 3.2 eV too high.", "Energies are from the valence-band top, and states are counted down to −12 eV, or −17 for Zn 3d. A shell may have gaps between its marks, so its centre is a mean and needn't be a level. Weight in a distant band can pull a mark far out, and the centre too.", "The shares of the highest filled and the lowest empty state are means over any states that are degenerate with them. Those within 0.3 eV can differ, since a flatter band nearby can outweigh that state.", "The remaining notes are on the crystal's structure and ground state.", "r²SCAN puts Cu's and Ag's filled d levels too high, so such a compound's gap is typically 1 to 2 eV too narrow, and can close."], "caution": "Some of these results are doubtful; see the notes after them.", "values": {"filled_shells": {"Ag 4d": {"electrons_per_atom": 9.9, "centre_eV": -0.85, "lower_mark_eV": -3.1, "upper_mark_eV": -0.1}, "Zn 3d": {"electrons_per_atom": 10.0, "centre_eV": -4.37, "lower_mark_eV": -5.7, "upper_mark_eV": -2.3}, "F 2p": {"electrons_per_atom": 5.8, "centre_eV": -3.92, "lower_mark_eV": -5.7, "upper_mark_eV": -1.8}}, "shares_within_0.3_eV_of_the_valence_band_top_percent": {"Ag 4d": 79, "F 2p": 19, "Zn 3d": 1, "the rest": 1}, "shares_within_0.3_eV_of_the_conduction_band_bottom_percent": {"F 2p": 7, "Ag 4d": 2, "the rest": 91}, "shares_of_the_highest_filled_state_percent": {"Ag 4d": 76, "F 2p": 22, "Zn 3d": 2, "the rest": 1}, "shares_of_the_lowest_empty_state_percent": {"F 2p": 5, "Ag 4d": 2, "the rest": 93}}, "structure": {"cell": {"a": 5.768, "b": 6.457, "c": 9.506}, "sites": [["Li", "4c", 0.25, 0.25, 0.25], ["Ag", "4e", 0, 0.25, 0.674], ["Zn", "4a", 0, 0, 0], ["F", "8h", 0, 0.0499, 0.2087], ["F", "8i", 0.2246, 0.25, 0.0045]], "relaxed_in": "r²SCAN", "starting_structure": "a calculated one from the Alexandria database"}, "ground_state": {"method": "r²SCAN", "program": "our DFT code", "energy_above_hull_meV_per_atom": 63, "magnetic_order": "none"}, "notes_on_the_results": {"notes": ["The rest of the states lies in shells that aren't named, such as most elements' outer s, or in no orbital, as between the atoms. At the conduction-band bottom it is so large that the named shells are a poor description. Most metals' empty p shells aren't projected on, so their neighbours' counts and shares take in part of that weight."]}, "run_times": {"this_property": ["Our DFT code, r²SCAN single point with density of states (14 atoms, 6×6×6 k-mesh, 13×13×13 k-mesh for the density of states): 36 s on 16 vCPUs (Intel Xeon)."]}}